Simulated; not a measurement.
{"formula": "Ti4N3S", "space_group": "P6_3/mmc", "property": "relaxed structure and formation energy", "method": {"name": "r²SCAN", "program": "dft", "known_error": "On compounds other than oxides and halides in our tests, it missed measured formation enthalpies by 0.06 eV per atom and volumes by 1.6% on average. Its competing phases and elements may have used any of our builds. Put on one zero, their energies agreed within 0.13 meV per atom in nine of ten, but about one magnetic run in fifty ended in another state."}, "notes": ["A learned potential took the relaxation's first steps, and DFT finished it. No distortion of lower symmetry was looked for, except any that an order of spins or orbitals brings, so the crystal may be unstable against one.", "The hull is built from a list of measured and predicted phases of these elements, in the same method. Most of those were relaxed by a learned potential and then loosely by DFT, which in a few left the potential's cell as it was.", "In our tests the cohesive energies of 22 transition metals missed by 0.4 eV per atom on average, and a compound carries its elements' errors in proportion.", "The states at the Fermi level are averaged over about 0.1 eV.", "A label such as Ti1 counts that element's sites, in the structure's order.", "The formation energy is relative to ω-Ti (lower in r²SCAN than its usual form), N₂ molecules and orthorhombic S₈.", "Our list of phases has no other structure of this formula, so none was compared."], "values": {"formation_energy_eV_per_atom": -1.819, "energy_above_hull_meV_per_atom": 51, "cohesive_energy_eV_per_atom": 6.33, "band_gap_eV": 0.0, "states_at_fermi_level_per_eV_per_atom": 0.39, "unenhanced_sommerfeld_coefficient_mJ_per_K2_per_mol_of_atoms": 0.91, "density_g_per_cm3": 5.15, "volume_Å3_per_atom": 10.71, "magnetic_order": "none", "dimensions_of_bonding": 3, "is_polar": false, "nearest_neighbours_Å": {"Ti–N": 2.1, "Ti–S": 2.47}, "neighbours": {"Ti1": "3 N at 2.10 Å, 3 S at 2.47 Å and 10 Ti (3 at 2.88, 6 at 3.08 and 1 at 3.43 Å) [TiN₃S₃ octahedron, angles 77 to 94°]", "Ti2": "6 N (3 at 2.12 and 3 at 2.17 Å) and 12 Ti (3 at 2.88, 3 at 3.05 and 6 at 3.08 Å) [TiN₆ octahedron]", "N1": "6 Ti at 2.17 Å", "N2": "6 Ti (3 at 2.10 and 3 at 2.12 Å)", "S": "6 Ti at 2.47 Å"}, "lowest_mixture_of_other_formulas": [{"formula": "TiN", "space_group": "Fm-3m", "share_of_atoms": 0.75, "formation_energy_eV_per_atom": -1.943, "structure_is_from": "the Materials Project"}, {"formula": "TiS", "space_group": "P-6m2", "share_of_atoms": 0.25, "formation_energy_eV_per_atom": -1.651, "structure_is_from": "the Materials Project"}], "energy_above_that_mixture_meV_per_atom": 51}, "structure": {"cell": {"a": 3.076, "c": 20.908}, "sites": [["Ti", "4e", 0, 0, 0.1679], ["Ti", "4f", "1/3", "2/3", 0.0594], ["N", "2a", 0, 0, 0], ["N", "4f", "1/3", "2/3", 0.6143], ["S", "2c", "1/3", "2/3", 0.25]], "relaxed_in": "r²SCAN", "before_relaxation": {"source": "a calculated one from the Open Quantum Materials Database", "space_group": "P6_3/mmc", "cell": {"a": 3.074, "c": 20.994}, "sites": [["Ti", "4e", 0, 0, 0.1679], ["Ti", "4f", "1/3", "2/3", 0.0591], ["N", "2a", 0, 0, 0], ["N", "4f", "1/3", "2/3", 0.6144], ["S", "2c", "1/3", "2/3", 0.25]]}}, "notes_on_the_results": {"notes": ["Through its 3 N and 3 S, Ti1 shares a face with 1 Ti, edges with 9 Ti, and corners with 9 Ti (Ti–N/S–Ti 138 to 179°). Through its 6 N, Ti2 shares edges with 12 Ti, and corners with 6 Ti (Ti–N–Ti 179 to 180°).", "No lower state came from starting with parallel spins."]}, "run_times": {"relaxation_and_ground_state": ["The learned potential PET-MAD, first guess at the structure, which DFT may not use (16 atoms): 16 s on 4 vCPUs (AMD EPYC).", "r²SCAN single point, 5 runs (16 atoms): from 11 s (288 k-points, light settings) to 19 s (288 k-points, spin-polarised, light settings) on 4 vCPUs (AMD EPYC), summing to 83 s.", "r²SCAN relaxation (16 atoms, 288 k-points, 6 steps): 11 s on 16 vCPUs (AMD EPYC).", "r²SCAN single point with band energies (16 atoms, 338 k-points, bands at 153 k-points): 14 s on 16 vCPUs (AMD EPYC).", "Together these used 13 vCPU-minutes."]}}